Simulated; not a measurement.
{"formula": "PrNiGa", "space_group": "Pnma", "property": "phonon-limited electrical resistivity", "method": {"name": "Harmonic phonons and their coupling to the electrons by linear response in r²SCAN, without spin–orbit coupling, and then the Boltzmann equation, whose result our own script scales to the converged plasma energy", "program": "our DFT code", "known_error": "In our tests it gave 0.35 to 1.6 times the measured resistivities of 37 compounds, and typically 0.85 times, but no crystal in those tests has 4f moments."}, "notes": ["The mesh of phonons stands for a supercell 12 Å wide. The electrons' smearing of 0.4 eV, with which the phonons were calculated, can hide a weak charge-density wave. For the sums over the Fermi surface, the phonons and their coupling were interpolated onto a much denser mesh.", "The resistivity that is given without an axis is the inverse of the conductivity's mean over directions, the mean free path is a mean too, and the plasma energy a root mean square.", "The mean free path isn't scaled to the converged plasma energy, and its convergence with the mesh for the Fermi surface wasn't checked. With an eighth of the points on the mesh for the Fermi surface, the resistivity comes out within 1%, and the wire's differs by under 1%. The full mesh's density of states is within 3% of the converged one. The phonons' own mesh wasn't refined. At q = (0.5, 0, 0), q = (0.5, 0, 0.5), q = (0.5, 0.5, 0) and q = (0.5, 0.5, 0.5) in the reciprocal axes of the cell that is given, where a distortion would double the primitive cell, the phonons are merely interpolated, so an instability there could be missed.", "The 4f moments of Pr, which would scatter the carriers too, are left out.", "In our tests on 20 superconductors, λ in r²SCAN was typically 1.5 times the value inferred from experiment.", "The remaining notes are on the crystal's structure and ground state.", "Pr is calculated as trivalent, with its 4f electrons held in the core, so their moment and levels are left out. Its PAW file is pslibrary's, regenerated with an added f projector that was set by agreement with VASP."], "caution": "Some of these results are doubtful; see the notes after them.", "values": {"resistivity_300K_microohm_cm": 86, "resistivity_by_axis_300K_microohm_cm": {"a": 85, "b": 83, "c": 90}, "resistivity_rise_300K_percent_per_K": 0.35, "resistivity_77K_microohm_cm": 17, "resistivity_of_8nm_wire_along_best_of_three_axes_300K_microohm_cm": 100, "current_weighted_mean_free_path_300K_nm": 2.6, "drude_lifetime_300K_fs": 7.3, "electronic_thermal_conductivity_by_wiedemann_franz_300K_W_per_m_K": 8.5, "plasma_energy_eV": 2.8, "plasma_energy_by_axis_eV": {"a": 2.8, "b": 2.9, "c": 2.7}, "root_mean_square_fermi_speed_1e6_m_per_s": 0.31, "states_of_both_spins_at_fermi_level_per_eV_per_atom": 0.6, "electron_phonon_coupling_lambda": 0.56, "transport_electron_phonon_coupling": 0.56, "phonon_energy_below_which_half_of_the_transport_coupling_lies_meV": 11, "phonon_energy_below_which_half_of_the_resistivity_at_77K_lies_meV": 10}, "structure": {"cell": {"a": 7.433, "b": 4.567, "c": 6.8}, "sites": [["Pr", "4c", 0.0329, 0.25, 0.1816], ["Ni", "4c", 0.3513, 0.25, 0.9227], ["Ga", "4c", 0.1828, 0.25, 0.6094]], "relaxed_in": "r²SCAN", "starting_structure": "a calculated one from the Materials Project"}, "ground_state": {"method": "r²SCAN", "program": "our DFT code", "energy_above_hull_meV_per_atom": 14, "magnetic_order_without_4f_moments": "none"}, "notes_on_the_results": {"notes": ["The density of states is averaged over much less than 0.1 eV, and a mean over that range differs from it.", "In μΩ cm, the resistivity is 1207 times the transport coupling, λ_tr, over the square of the plasma energy in eV, times 0.98 for how fully 300 K excites the phonons, and times 1.00 for the rest: the current favours the states that scatter least, and the bands change within kT of the Fermi level. The rise with temperature and the value at 77 K are by Ziman's formula, which at 77 K lay 10 to 80% above the full Boltzmann equation in our tests.", "The mean free path is so short that a real crystal's resistivity would begin to saturate, below the value given. The wire is a square one along a, the best of three directions at right angles, whose walls scatter every electron diffusely. Wires in other directions may differ: in our two tests on cubic metals, they gave up to 7% more in NiAl, and about twice as much in ReO₃.", "The remaining notes are on the crystal's structure and ground state.", "The crystal lies 14 meV per atom above another structure of this formula, one built by analogy with a form of LaNiGa, in space group P2_1/c."]}, "run_times": {"this_property": ["Our DFT code, r²SCAN single point (12 atoms, 54 k-points): 10 s on 4 vCPUs (Intel Xeon).", "Our DFT code, r²SCAN single point (12 atoms, 400 k-points): 9 s on 16 vCPUs (AMD EPYC).", "Our DFT code, r²SCAN relaxation (12 atoms, 168 k-points, 2 steps): 14 s on 16 vCPUs (Intel Xeon).", "Our DFT code, r²SCAN DFPT electron–phonon coupling with its ground state, Boltzmann resistivity and Eliashberg equations (12 atoms, 216 k-points, 8-point q-mesh, 4,096-point fine k- and q-mesh): 2.3 h on 60 vCPUs (Intel Xeon).", "Together these used 141 vCPU-hours."]}}